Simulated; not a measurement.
{"formula": "Mn3TeS8", "space_group": "R-3m", "property": "relaxed structure and formation energy", "method": {"name": "r²SCAN+rVV10", "program": "dft", "known_error": "On layered crystals in our tests, it missed measured formation enthalpies by 0.08 eV per atom and volumes by 1.9% on average. Its competing phases and elements may have used one too. Put on one zero, their energies agreed within 0.13 meV per atom in nine of ten, but about one magnetic run in fifty ended in another state."}, "notes": ["A learned potential took the relaxation's first steps, and DFT finished it. No distortion of lower symmetry was looked for, except any that an order of spins or orbitals brings, so the crystal may be unstable against one.", "The values with spin–orbit coupling rest on a further run, with no atom moved and the spins started along c. All the others leave it out.", "The hull is built from a list of measured and predicted phases of these elements, in the same method. Most of those were relaxed by a learned potential and then loosely by DFT, which in a few left the potential's cell as it was.", "In our tests the cohesive energies of 22 transition metals missed by 0.4 eV per atom on average, and a compound carries its elements' errors in proportion.", "The states at the Fermi level are averaged over about 0.1 eV.", "A label such as S1 counts that element's sites, in the structure's order.", "Our list of phases has no other structure of this formula, so none was compared.", "Without a U, r²SCAN+rVV10 can turn an insulating sulfide or selenide with moments into a metal, as r²SCAN did GaV₄S₈ in our tests, though most such metals had no gap in HSE06 either.", "r²SCAN+rVV10 can give a metal moments that are too large, or that the real one lacks, and can choose the wrong order."], "values": {"formation_energy_eV_per_atom": -0.541, "energy_above_hull_meV_per_atom": 59, "cohesive_energy_eV_per_atom": 3.67, "band_gap_eV": 0.0, "states_at_fermi_level_per_eV_per_atom": 0.23, "unenhanced_sommerfeld_coefficient_mJ_per_K2_per_mol_of_atoms": 0.54, "density_g_per_cm3": 3.81, "volume_Å3_per_atom": 19.94, "magnetic_order": "ferromagnetic", "kind_of_order_is_decided_in_this_method": true, "net_moment_μB_per_formula_unit": 9.0, "formation_energy_with_spin_orbit_eV_per_atom": -0.537, "band_gap_with_spin_orbit_eV": 0.0, "states_at_fermi_level_with_spin_orbit_per_eV_per_atom": 0.23, "dimensions_of_bonding": 2, "is_polar": false, "nearest_neighbours_Å": {"Mn–S": 2.36, "Te–S": 2.56}, "neighbours": {"Mn": "6 S (4 at 2.36 and 2 at 2.39 Å) [MnS₆ octahedron, angles 85 to 95°]", "Te": "6 S at 2.56 Å [TeS₆ octahedron, angles 86 to 94°]", "S1": "3 Mn at 2.39 Å", "S2": "2 Mn at 2.36 Å and 1 Te at 2.56 Å"}, "shortest_distances_of_other_pairs_Å": {"Mn–Mn": 3.46}, "lowest_mixture_of_other_formulas": [{"formula": "MnS2", "space_group": "P-3m1", "share_of_atoms": 0.75, "formation_energy_eV_per_atom": -0.8, "structure_is_by_analogy": true}, {"formula": "S", "share_of_atoms": 0.167}, {"formula": "Te", "share_of_atoms": 0.083}], "energy_above_that_mixture_meV_per_atom": 59}, "structure": {"cell": {"a": 6.928, "c": 17.266}, "sites": [["Mn", "9d", 0.5, 0, 0.5], ["Te", "3b", 0, 0, 0.5], ["S", "6c", 0, 0, 0.2423], ["S", "18h", 0.1536, 0.8464, 0.0872]], "relaxed_in": "r²SCAN+rVV10", "before_relaxation": {"source": "a calculated one from the Alexandria database", "space_group": "C2/m", "cell": {"a": 11.985, "b": 6.912, "c": 7.667, "beta": 122.23}, "sites": [["Mn", "2a", 0, 0, 0], ["Mn", "4e", 0.25, 0.25, 0], ["Te", "2b", 0, 0.5, 0], ["S", "4i", 0.2342, 0, 0.198], ["S", "4i", 0.2468, 0, 0.7887], ["S", "8j", 0.0186, 0.2282, 0.7886]]}}, "notes_on_the_results": {"notes": ["The crystal's relaxation began in space group C2/m with 12 atoms in the primitive cell, and ended within 0.03 Å of the higher symmetry of space group R-3m.", "Through its 6 S, Mn shares edges with 4 Mn and 2 Te. Through its 6 S, Te shares edges with 6 Mn.", "The strongest bonds, judged by their lengths, form layers, and the shortest contact between those is S–S at 3.53 Å.", "The formation energy is relative to antiferromagnetic δ-Mn (lower in r²SCAN+rVV10 than its usual form), trigonal Te and orthorhombic S₈."]}, "run_times": {"relaxation_and_ground_state": ["The learned potential PET-OMat, first guess at the structure, which DFT may not use (12 atoms): 9 s on 4 vCPUs (Intel Xeon).", "r²SCAN+rVV10 single point (12 atoms, 36 k-points, spin-polarised): 10 s on 4 vCPUs (AMD EPYC).", "r²SCAN+rVV10 single point, 16 runs (spin-polarised, light settings): from 11 s (12 atoms, 192 k-points) to 26 s (48 atoms, 60 k-points) on 16 vCPUs (AMD EPYC), summing to 4.2 min.", "r²SCAN+rVV10 relaxation, 9 runs (spin-polarised): from 24 s (12 atoms, 162 k-points, 6 steps) to 2.0 min (48 atoms, 48 k-points, 6 steps) on 16 vCPUs (AMD EPYC), summing to 7.0 min.", "r²SCAN+rVV10 single point with band energies, 3 runs (12 atoms, 392 k-points, spin-polarised): from 22 s (bands at 45 k-points) to 45 s (bands at 290 k-points) on 16 vCPUs (AMD EPYC), summing to 91 s.", "r²SCAN+rVV10 single point with density of states (12 atoms, 75 k-points, 600-point k-mesh for the density of states, spin-polarised): 18 s on 16 vCPUs (AMD EPYC).", "r²SCAN+rVV10+SOC single point with density of states (12 atoms, 75 k-points, 600-point k-mesh for the density of states): 3.0 min on 16 vCPUs (AMD EPYC).", "Together these used 4.3 vCPU-hours."]}}